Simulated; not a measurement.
{"series": "Loss of NMe2 from Ga(NMe2)ₙ(NH2)₃₋ₙ as a radical, in the gas", "what_changes": "the number of NMe2 ligands, n", "about": "These values are gathered from the members' own records, and the series may have further members that aren't given here. A pair of members is compared in the methods that have both. The methods disagree on it if two put it in opposite orders, each by more than any stated margin, and it's otherwise too close to tell if one is within that margin. Signs are counted likewise. A percentage is null where the mean size is within the margin. Agreement between methods doesn't show that they're right.", "quantities": [{"quantity": "the reaction's enthalpy at 298 K, in kJ/mol", "methods_and_checks": ["Single points, in Gaussian bases, on PBE0-D3(BJ) structures, with shared vibrational and spin–orbit terms. CCSD(T) is in a triple-zeta basis, with MP2's correction to quadruple zeta. A member may never have been made. The check that follows covers only the members that are marked as within it. On 36 measured main-group bond enthalpies (nearly all to H, halogens or alkyls, and none of them to Ga or In), ωB97M-V is off by a mean of 10 kJ/mol (3.1%), and passes the marks that were set beforehand."], "members": [{"member": "Ga(NH2)2(NMe2)", "ωB97M-V": 313.9, "PBE0-D3(BJ)": 300.1, "r²SCAN-D4": 285.8, "ωB97M(2)": 323.0, "CCSD(T)": 326.9}, {"member": "Ga(NH2)(NMe2)2", "ωB97M-V": 309.7, "PBE0-D3(BJ)": 294.5, "r²SCAN-D4": 279.4, "ωB97M(2)": 317.0, "CCSD(T)": 320.5}, {"member": "Ga(NMe2)3", "ωB97M-V": 309.8, "PBE0-D3(BJ)": 293.3, "r²SCAN-D4": 276.2, "ωB97M(2)": 317.2, "CCSD(T)": 320.3}], "agreement": {"margin": 4.0, "all methods": {"on_each_member's_sign": {"agree": 3, "disagree": 0}, "on_each_pair's_order": {"agree": 2, "disagree": 0, "too_close_to_tell": 1}}, "PBE0-D3(BJ) against ωB97M-V": {"on_each_member's_sign": {"agree": 3, "disagree": 0}, "on_each_pair's_order": {"agree": 2, "disagree": 0, "too_close_to_tell": 1}, "mean_difference": -15.2, "mean_absolute_difference_as_percent_of_the_mean_size": 4.9, "mean_absolute_difference_in_changes_between_members_as_percent_of_their_mean_size": null}, "r²SCAN-D4 against ωB97M-V": {"on_each_member's_sign": {"agree": 3, "disagree": 0}, "on_each_pair's_order": {"agree": 2, "disagree": 0, "too_close_to_tell": 1}, "mean_difference": -30.7, "mean_absolute_difference_as_percent_of_the_mean_size": 9.9, "mean_absolute_difference_in_changes_between_members_as_percent_of_their_mean_size": null}, "ωB97M(2) against ωB97M-V": {"on_each_member's_sign": {"agree": 3, "disagree": 0}, "on_each_pair's_order": {"agree": 2, "disagree": 0, "too_close_to_tell": 1}, "mean_difference": 7.93, "mean_absolute_difference_as_percent_of_the_mean_size": 2.5, "mean_absolute_difference_in_changes_between_members_as_percent_of_their_mean_size": null}, "CCSD(T) against ωB97M-V": {"on_each_member's_sign": {"agree": 3, "disagree": 0}, "on_each_pair's_order": {"agree": 2, "disagree": 0, "too_close_to_tell": 1}, "mean_difference": 11.4, "mean_absolute_difference_as_percent_of_the_mean_size": 3.7, "mean_absolute_difference_in_changes_between_members_as_percent_of_their_mean_size": null}}}, {"quantity": "the length of the bond that breaks, in Å", "methods_and_checks": ["Relaxed in PBE0-D3(BJ), in the DFT code. On 33 measured gas-phase bond lengths, PBE0-D3(BJ) is off by a mean of 0.009 Å (0.5%), and passes the marks that were set beforehand."], "members": [{"member": "Ga(NH2)2(NMe2)", "PBE0-D3(BJ)": 1.81}, {"member": "Ga(NH2)(NMe2)2", "PBE0-D3(BJ)": 1.813}, {"member": "Ga(NMe2)3", "PBE0-D3(BJ)": 1.816}]}]}